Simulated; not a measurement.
{"formula": "BaZn2F6", "space_group": "P-31m", "property": "surface energy and band edges", "of": {"face": "(1 0 -1 0)", "termination": "half a plane of BaF2, with Zn at 1.55 Å beneath it as cut"}, "method": {"name": "r²SCAN on a slab, with HSE06 for the band edges that are marked so", "program": "dft", "known_error": "In our tests on ten faces, ionisation energies were on average 0.4 eV off in HSE06 and 0.8 in r²SCAN, and up to 1.1 and 1.7 too low (MgO), and seven faces' affinities 0.3 and 0.4 eV off on average, and up to 0.9 and 1.2; the surface energy is untested."}, "notes": ["The band edges are the crystal's own, and leave out the face's states in the gap.", "The cut leaves half of one plane on each side, and a face that ends in a whole plane can have very different values.", "The cut breaks 6.7 Ba–F (2.62 Å) and 6.7 Zn–F (2.03 Å) bonds per nm², for the two new faces together.", "The slab is bare and stoichiometric. A learned potential (PET-OMat) chose its cut and starting positions, from which r²SCAN relaxed it, with its middle held. A reconstruction may have been missed.", "The remaining notes are on the crystal's structure and ground state.", "The gap of a halide in r²SCAN is typically 25 to 35% too narrow, by our tests."], "values": {"surface_energy_J_per_m2": 0.6, "ionisation_energy_eV": 7.64, "electron_affinity_eV": 2.27, "ionisation_energy_hse06_eV": 8.99, "electron_affinity_hse06_eV": 1.88, "gap_at_face_eV": 5.18, "filled_surface_states_above_valence_top_eV": 0.19, "tensile_surface_stress_averaged_over_directions_N_per_m": 0.0, "outer_atoms_move_out_from_slab_middle_A": {"F": -0.05, "Ba": -0.6}}, "structure": {"cell": {"a": 5.37, "c": 5.565}, "sites": [["Ba", "1a", 0, 0, 0], ["Zn", "2d", "1/3", "2/3", 0.5], ["F", "6k", 0.3799, 0, 0.2948]], "relaxed_in": "r²SCAN", "starting_structure": "a calculated one from the Alexandria database", "slab": {"atoms": 90, "thickness_A": 23.3, "surface_cell": {"a": 5.37, "b": 11.13, "gamma": 90.0}}}, "ground_state": {"method": "r²SCAN", "program": "dft", "energy_above_hull_meV_per_atom": 24, "magnetic_order": "none"}, "notes_on_the_results": {"notes": ["Another cut of this face gives 0.64 J/m²."]}, "run_times": {"this_property": ["The learned potential PET-OMat, first guess at the structure, which DFT may not use (9 atoms): 8 s on 4 vCPUs (AMD EPYC).", "The learned potential PET-OMat, screening and relaxations of candidate slabs, 3 runs (at most 128 atoms): from 75 s (1 face) to 15 min (13 faces) on 16 vCPUs (AMD EPYC), summing to 18 min.", "r²SCAN relaxation in a fixed cell, 8 runs (cell with vacuum): from 12 s (45 atoms, 9 k-points, 4 steps) to 48 s (90 atoms, 6 k-points, 6 steps) on 16 vCPUs (AMD EPYC), summing to 3.1 min.", "r²SCAN single point, 8 runs (cell with vacuum): from 9 s (27 atoms, 12 k-points) to 33 s (90 atoms, 8 k-points) on 16 vCPUs (AMD EPYC), summing to 2.2 min.", "r²SCAN single point, 8 runs: from 7 s (9 atoms, 108 k-points) to 25 s (27 atoms, 16 k-points, cell with vacuum) on 4 vCPUs (AMD EPYC), summing to 1.9 min.", "r²SCAN single point with band energies, 4 runs (cell with vacuum): from 34 s (45 atoms, 12 k-points, bands at 29 k-points) to 82 s (90 atoms, 8 k-points, bands at 22 k-points) on 16 vCPUs (AMD EPYC), summing to 3.3 min.", "r²SCAN single point with band energies (9 atoms, 4×4×4 k-mesh, bands at 1 k-point): 4 s on 4 vCPUs (AMD EPYC).", "HSE06 single point with band energies (9 atoms, 4×4×4 k-mesh, bands at 1 k-point): 12 s on 16 vCPUs (AMD EPYC).", "HSE06 single point, 4 runs (cell with vacuum): from 18 s (27 atoms, 9 k-points) to 94 s (54 atoms, 6 k-points) on 16 vCPUs (AMD EPYC), summing to 2.9 min.", "Together these used 8.2 vCPU-hours.", "These runs were for 4 cuts of its faces together."]}}